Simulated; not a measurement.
{"material": "amorphous Si₀.₆Sc₀.₄O₁.₈ on 4H-SiC", "family": "amorphous insulators on GaN and silicon carbide", "design": {"channel": "4H-SiC", "host": "Si", "guest": "Sc", "share": 0.4, "nitrogen": 0}, "what": "one periodic stack of amorphous Si₀.₆Sc₀.₄O₁.₈ and 4H-SiC(0001), with two interfaces", "formula": "Sc14C120H24O75Si141", "method": "Quenched from the melt with the learned potential PET-MAD, and partly relaxed in r²SCAN with the channel's inner planes held. The barriers use this stack's line-up, HSE06 edges for the channel, and dielectric-dependent PBE0 edges for the vibrating glass. The channel is two mirrored halves, whose backs are capped with hydrogen and face each other across a gap.", "check_against_measurements": {"summary": "Barriers for holes were compared with 18 photoemission values from three groups, mostly of simple oxides on GaN. A change of insulator within one group's values was 0.63 eV off, against 1.03 eV for predicting no change, but among the metal oxides alone it was hardly better than predicting no change. Barriers for electrons failed the same check (1.6 eV off, no better than no change), and oxynitrides, the interface's own dipole and the other properties are unchecked.", "properties": {"barrier for holes": {"bar": "missed, with an error in a change of 0.63 eV, where 0.5 was allowed and predicting no change gives 1.03", "least_change_taken_as_resolved": "0.65 eV"}}, "failed": {"barrier for electrons": "an error in a change of 1.63 eV, against a bar of 0.50 and 1.60 for predicting no change"}}, "caveats": ["The hybrid's gaps of these glasses can miss those of real films by about 2 eV either way. Silica's is 9.9 eV against a measured 8.9 (Afanas'ev and Stesmans, 2000), and MgO's barriers on GaN are 2.3 eV for holes and 0.1 for electrons, against a measured 1.2 and 2.8 (Supardan and colleagues, 2019)."], "caution": "Some of these results are doubtful; see the notes after them.", "against_photoemission": "This very pair wasn't compared. In the check's SiO₂ on 4H-SiC, the insulator's conduction edge over the channel's valence edge is 0.13 eV above one group's measured value, and the barrier for holes is 0.88 eV above one group's measured value. This design may miss by another amount.", "quench_ps": 13.8, "barriers_ev": {"electrons": 1.415, "holes": 3.302}, "r2scan_gap_at_one_k_point_ev": 2.967, "largest_force_left_ev_angstrom": 0.057, "structure_from_learned_potential": {"lattice_angstrom": [[9.228, 5.328, 0.0], [-9.228, 5.328, 0.0], [0.0, 0.0, 44.12]], "sites_fractional": [["Si", 0.0075, 0.504, 0.6211], ["Si", 0.1658, 0.8393, 0.6201], ["Si", 0.0005, 0.0045, 0.619], ["Si", 0.1722, 0.3379, 0.6218], ["Si", 0.337, 0.681, 0.6221], ["Si", 0.3368, 0.1757, 0.6218], ["Si", 0.5067, 0.5129, 0.6224], ["Si", 0.669, 0.8397, 0.622], ["Si", 0.5042, 0.0076, 0.6204], ["Si", 0.6709, 0.343, 0.6232], ["Si", 0.8362, 0.6756, 0.6207], ["Si", 0.8344, 0.17, 0.6206], ["C", 0.1686, 0.6733, 0.6068], ["C", 0.3345, 0.0065, 0.6077], ["C", 0.1691, 0.1717, 0.6068], ["C", 0.3353, 0.5083, 0.6087], ["C", 0.5038, 0.8398, 0.6065], ["C", 0.5038, 0.3416, 0.6081], ["C", 0.671, 0.6743, 0.6066], ["C", 0.8344, 0.0042, 0.6063], ["C", 0.6708, 0.1763, 0.6071], ["C", 0.8389, 0.5071, 0.6084], ["C", 0.0011, 0.8389, 0.6053], ["C", 0.0043, 0.3359, 0.6073], ["Si", 0.167, 0.6677, 0.564], ["Si", 0.3334, 0.0013, 0.5644], ["Si", 0.1672, 0.1676, 0.5639], ["Si", 0.3336, 0.5016, 0.5649], ["Si", 0.5006, 0.8339, 0.5641], ["Si", 0.5009, 0.3347, 0.5648], ["Si", 0.6673, 0.6679, 0.5641], ["Si", 0.8329, 0.0002, 0.5638], ["Si", 0.6674, 0.1688, 0.5643], ["Si", 0.834, 0.501, 0.5647], ["Si", 0.9998, 0.8339, 0.5633], ["Si", 0.0009, 0.3335, 0.5642], ["C", 0.1667, 0.5, 0.5499], ["C", 0.3333, 0.8333, 0.5499], ["C", 0.1667, 1.0, 0.5499], ["C", 0.3333, 0.3333, 0.5499], ["C", 0.5, 0.6667, 0.5499], ["C", 0.5, 0.1667, 0.5499], ["C", 0.6667, 0.5, 0.5499], ["C", 0.8333, 0.8333, 0.5499], ["C", 0.6667, 1.0, 0.5499], ["C", 0.8333, 0.3333, 0.5499], ["C", 0.0, 0.6667, 0.5499], ["C", 0.0, 0.1667, 0.5499], ["Si", 0.1667, 0.5, 0.507], ["Si", 0.3333, 0.8333, 0.507], ["Si", 0.1667, 1.0, 0.507], ["Si", 0.3333, 0.3333, 0.507], ["Si", 0.5, 0.6667, 0.507], ["Si", 0.5, 0.1667, 0.507], ["Si", 0.6667, 0.5, 0.507], ["Si", 0.8333, 0.8333, 0.507], ["Si", 0.6667, 1.0, 0.507], ["Si", 0.8333, 0.3333, 0.507], ["Si", 0.0, 0.6667, 0.507], ["Si", 0.0, 0.1667, 0.507], ["C", 0.1667, 0.6667, 0.4927], ["C", 0.3333, 0.0, 0.4927], ["C", 0.1667, 0.1667, 0.4927], ["C", 0.3333, 0.5, 0.4927], ["C", 0.5, 0.8333, 0.4927], ["C", 0.5, 0.3333, 0.4927], ["C", 0.6667, 0.6667, 0.4927], ["C", 0.8333, 0.0, 0.4927], ["C", 0.6667, 0.1667, 0.4927], ["C", 0.8333, 0.5, 0.4927], ["C", 0.0, 0.8333, 0.4927], ["C", 0.0, 0.3333, 0.4927], ["Si", 0.1667, 0.6667, 0.4499], ["Si", 0.3333, 0.0, 0.4499], ["Si", 0.1667, 0.1667, 0.4499], ["Si", 0.3333, 0.5, 0.4499], ["Si", 0.5, 0.8333, 0.4499], ["Si", 0.5, 0.3333, 0.4499], ["Si", 0.6667, 0.6667, 0.4499], ["Si", 0.8333, 0.0, 0.4499], ["Si", 0.6667, 0.1667, 0.4499], ["Si", 0.8333, 0.5, 0.4499], ["Si", 0.0, 0.8333, 0.4499], ["Si", 0.0, 0.3333, 0.4499], ["C", 1.0, 0.5, 0.4358], ["C", 0.1667, 0.8333, 0.4358], ["C", 0.0, 0.0, 0.4358], ["C", 0.1667, 0.3333, 0.4358], ["C", 0.3333, 0.6667, 0.4358], ["C", 0.3333, 0.1667, 0.4358], ["C", 0.5, 0.5, 0.4358], ["C", 0.6667, 0.8333, 0.4358], ["C", 0.5, 1.0, 0.4358], ["C", 0.6667, 0.3333, 0.4358], ["C", 0.8333, 0.6667, 0.4358], ["C", 0.8333, 0.1667, 0.4358], ["Si", 1.0, 0.5, 0.3929], ["Si", 0.1667, 0.8333, 0.3929], ["Si", 0.0, 0.0, 0.3929], ["Si", 0.1667, 0.3333, 0.3929], ["Si", 0.3333, 0.6667, 0.3929], ["Si", 0.3333, 0.1667, 0.3929], ["Si", 0.5, 0.5, 0.3929], ["Si", 0.6667, 0.8333, 0.3929], ["Si", 0.5, 1.0, 0.3929], ["Si", 0.6667, 0.3333, 0.3929], ["Si", 0.8333, 0.6667, 0.3929], ["Si", 0.8333, 0.1667, 0.3929], ["C", 0.1667, 0.6667, 0.3786], ["C", 0.3333, 0.0, 0.3786], ["C", 0.1667, 0.1667, 0.3786], ["C", 0.3333, 0.5, 0.3786], ["C", 0.5, 0.8333, 0.3786], ["C", 0.5, 0.3333, 0.3786], ["C", 0.6667, 0.6667, 0.3786], ["C", 0.8333, 0.0, 0.3786], ["C", 0.6667, 0.1667, 0.3786], ["C", 0.8333, 0.5, 0.3786], ["C", 0.0, 0.8333, 0.3786], ["C", 0.0, 0.3333, 0.3786], ["H", 0.1667, 0.6667, 0.3543], ["H", 0.3333, 0.0, 0.3543], ["H", 0.1667, 0.1667, 0.3543], ["H", 0.3333, 0.5, 0.3543], ["H", 0.5, 0.8333, 0.3543], ["H", 0.5, 0.3333, 0.3543], ["H", 0.6667, 0.6667, 0.3543], ["H", 0.8333, 0.0, 0.3543], ["H", 0.6667, 0.1667, 0.3543], ["H", 0.8333, 0.5, 0.3543], ["H", 0.0, 0.8333, 0.3543], ["H", 0.0, 0.3333, 0.3543], ["Si", 0.9972, 0.4992, 0.9998], ["Si", 0.1644, 0.8348, 0.999], ["Si", 0.9994, 0.0004, 0.0009], ["Si", 0.1603, 0.3294, 0.0008], ["Si", 0.3299, 0.6615, 0.9974], ["Si", 0.3319, 0.1639, 0.9999], ["Si", 0.4931, 0.4974, 0.9987], ["Si", 0.6702, 0.8349, 0.9999], ["Si", 0.4961, 0.9968, 0.9994], ["Si", 0.6635, 0.332, 0.9993], ["Si", 0.8312, 0.6649, 0.0005], ["Si", 0.827, 0.1609, 0.0], ["C", 0.1652, 0.6667, 0.0128], ["C", 0.3309, 0.9974, 0.0143], ["C", 0.1666, 0.1658, 0.0147], ["C", 0.3296, 0.4974, 0.0141], ["C", 0.4987, 0.8301, 0.0126], ["C", 0.4982, 0.3332, 0.0134], ["C", 0.6632, 0.6643, 0.0131], ["C", 0.8326, 0.0005, 0.015], ["C", 0.6635, 0.1653, 0.0137], ["C", 0.8303, 0.4979, 0.0141], ["C", 0.9972, 0.8315, 0.0143], ["C", 0.9928, 0.3301, 0.0138], ["Si", 0.1668, 0.6669, 0.0563], ["Si", 0.3327, 0.9992, 0.0569], ["Si", 0.1672, 0.1667, 0.0572], ["Si", 0.3331, 0.4998, 0.0567], ["Si", 0.4994, 0.8324, 0.0562], ["Si", 0.4996, 0.3335, 0.0567], ["Si", 0.6657, 0.6661, 0.0567], ["Si", 0.8332, 0.0004, 0.0574], ["Si", 0.6662, 0.1666, 0.0568], ["Si", 0.8328, 0.4995, 0.057], ["Si", 0.9998, 0.8329, 0.057], ["Si", 0.9984, 0.3327, 0.057], ["C", 0.1667, 0.5, 0.0712], ["C", 0.3333, 0.8333, 0.0712], ["C", 0.1667, 1.0, 0.0712], ["C", 0.3333, 0.3333, 0.0712], ["C", 0.5, 0.6667, 0.0712], ["C", 0.5, 0.1667, 0.0712], ["C", 0.6667, 0.5, 0.0712], ["C", 0.8333, 0.8333, 0.0712], ["C", 0.6667, 1.0, 0.0712], ["C", 0.8333, 0.3333, 0.0712], ["C", 0.0, 0.6667, 0.0712], ["C", 0.0, 0.1667, 0.0712], ["Si", 0.1667, 0.5, 0.1141], ["Si", 0.3333, 0.8333, 0.1141], ["Si", 0.1667, 1.0, 0.1141], ["Si", 0.3333, 0.3333, 0.1141], ["Si", 0.5, 0.6667, 0.1141], ["Si", 0.5, 0.1667, 0.1141], ["Si", 0.6667, 0.5, 0.1141], ["Si", 0.8333, 0.8333, 0.1141], ["Si", 0.6667, 1.0, 0.1141], ["Si", 0.8333, 0.3333, 0.1141], ["Si", 0.0, 0.6667, 0.1141], ["Si", 0.0, 0.1667, 0.1141], ["C", 0.1667, 0.6667, 0.1284], ["C", 0.3333, 0.0, 0.1284], ["C", 0.1667, 0.1667, 0.1284], ["C", 0.3333, 0.5, 0.1284], ["C", 0.5, 0.8333, 0.1284], ["C", 0.5, 0.3333, 0.1284], ["C", 0.6667, 0.6667, 0.1284], ["C", 0.8333, 0.0, 0.1284], ["C", 0.6667, 0.1667, 0.1284], ["C", 0.8333, 0.5, 0.1284], ["C", 0.0, 0.8333, 0.1284], ["C", 0.0, 0.3333, 0.1284], ["Si", 0.1667, 0.6667, 0.1712], ["Si", 0.3333, 0.0, 0.1712], ["Si", 0.1667, 0.1667, 0.1712], ["Si", 0.3333, 0.5, 0.1712], ["Si", 0.5, 0.8333, 0.1712], ["Si", 0.5, 0.3333, 0.1712], ["Si", 0.6667, 0.6667, 0.1712], ["Si", 0.8333, 0.0, 0.1712], ["Si", 0.6667, 0.1667, 0.1712], ["Si", 0.8333, 0.5, 0.1712], ["Si", 0.0, 0.8333, 0.1712], ["Si", 0.0, 0.3333, 0.1712], ["C", 1.0, 0.5, 0.1854], ["C", 0.1667, 0.8333, 0.1854], ["C", 0.0, 0.0, 0.1854], ["C", 0.1667, 0.3333, 0.1854], ["C", 0.3333, 0.6667, 0.1854], ["C", 0.3333, 0.1667, 0.1854], ["C", 0.5, 0.5, 0.1854], ["C", 0.6667, 0.8333, 0.1854], ["C", 0.5, 1.0, 0.1854], ["C", 0.6667, 0.3333, 0.1854], ["C", 0.8333, 0.6667, 0.1854], ["C", 0.8333, 0.1667, 0.1854], ["Si", 1.0, 0.5, 0.2283], ["Si", 0.1667, 0.8333, 0.2283], ["Si", 0.0, 0.0, 0.2283], ["Si", 0.1667, 0.3333, 0.2283], ["Si", 0.3333, 0.6667, 0.2283], ["Si", 0.3333, 0.1667, 0.2283], ["Si", 0.5, 0.5, 0.2283], ["Si", 0.6667, 0.8333, 0.2283], ["Si", 0.5, 1.0, 0.2283], ["Si", 0.6667, 0.3333, 0.2283], ["Si", 0.8333, 0.6667, 0.2283], ["Si", 0.8333, 0.1667, 0.2283], ["C", 0.1667, 0.6667, 0.2426], ["C", 0.3333, 0.0, 0.2426], ["C", 0.1667, 0.1667, 0.2426], ["C", 0.3333, 0.5, 0.2426], ["C", 0.5, 0.8333, 0.2426], ["C", 0.5, 0.3333, 0.2426], ["C", 0.6667, 0.6667, 0.2426], ["C", 0.8333, 0.0, 0.2426], ["C", 0.6667, 0.1667, 0.2426], ["C", 0.8333, 0.5, 0.2426], ["C", 0.0, 0.8333, 0.2426], ["C", 0.0, 0.3333, 0.2426], ["H", 0.1667, 0.6667, 0.2668], ["H", 0.3333, 0.0, 0.2668], ["H", 0.1667, 0.1667, 0.2668], ["H", 0.3333, 0.5, 0.2668], ["H", 0.5, 0.8333, 0.2668], ["H", 0.5, 0.3333, 0.2668], ["H", 0.6667, 0.6667, 0.2668], ["H", 0.8333, 0.0, 0.2668], ["H", 0.6667, 0.1667, 0.2668], ["H", 0.8333, 0.5, 0.2668], ["H", 0.0, 0.8333, 0.2668], ["H", 0.0, 0.3333, 0.2668], ["Si", 0.1723, 0.4968, 0.8768], ["Si", 0.1166, 0.2339, 0.8352], ["O", 0.8903, 0.509, 0.7016], ["O", 0.6957, 0.2144, 0.9071], ["O", 0.704, 0.8564, 0.963], ["O", 0.9643, 0.9729, 0.7576], ["O", 0.456, 0.8584, 0.8604], ["O", 0.3326, 0.7102, 0.6582], ["O", 0.0031, 0.0061, 0.9646], ["O", 0.5155, 0.0153, 0.7527], ["O", 0.8422, 0.496, 0.9102], ["Sc", 0.6556, 0.5099, 0.9359], ["O", 0.3441, 0.2872, 0.8605], ["Si", 0.0202, 0.3569, 0.7504], ["O", 0.9882, 0.8298, 0.9093], ["O", 0.7482, 0.7515, 0.7293], ["Sc", 0.153, 0.0434, 0.9355], ["O", 0.9632, 0.7207, 0.7583], ["O", 0.2114, 0.8699, 0.8495], ["O", 0.4365, 0.1745, 0.7164], ["O", 0.4883, 0.4965, 0.9606], ["O", 0.0485, 0.1195, 0.8638], ["Si", 0.8564, 0.753, 0.8847], ["O", 0.0742, 0.411, 0.9063], ["O", 0.5127, 0.0144, 0.6563], ["O", 0.5773, 0.2185, 0.7935], ["O", 0.6432, 0.435, 0.7185], ["Sc", 0.5054, 0.1448, 0.9346], ["O", 0.0221, 0.3614, 0.7113], ["O", 0.5296, 0.3417, 0.9052], ["Sc", 0.6128, 0.688, 0.6914], ["O", 0.4993, 0.0044, 0.9628], ["O", 0.0408, 0.5128, 0.7615], ["O", 0.1103, 0.6003, 0.8647], ["O", 0.8283, 0.6532, 0.9626], ["O", 0.1789, 0.3209, 0.6602], ["O", 0.1528, 0.1631, 0.7066], ["O", 0.351, 0.9073, 0.7061], ["O", 0.9872, 0.5008, 0.9622], ["Si", 0.3407, 0.7575, 0.6939], ["Sc", 0.5354, 0.7689, 0.8857], ["O", 0.8525, 0.7065, 0.6583], ["O", 0.0529, 0.6639, 0.8101], ["Si", 0.0351, 0.5053, 0.6937], ["O", 0.1389, 0.8381, 0.6572], ["Sc", 0.6947, 0.3537, 0.8791], ["O", 0.415, 0.3189, 0.7628], ["O", 0.0008, 0.9917, 0.6572], ["O", 0.7044, 0.2207, 0.7047], ["O", 0.7865, 0.0898, 0.8595], ["Sc", 0.8037, 0.0221, 0.7555], ["Si", 0.9159, 0.8194, 0.7387], ["O", 0.673, 0.8469, 0.6589], ["Si", 0.0024, 0.8462, 0.6716], ["Si", 0.7512, 0.9893, 0.9392], ["O", 0.9213, 0.6946, 0.8575], ["Sc", 0.1913, 0.1636, 0.7612], ["O", 0.2472, 0.2658, 0.9161], ["O", 0.1423, 0.3258, 0.9646], ["O", 0.0325, 0.4932, 0.6573], ["O", 0.8098, 0.028, 0.7123], ["Si", 0.5414, 0.0507, 0.7883], ["O", 0.7998, 0.3049, 0.8308], ["O", 0.1637, 0.3952, 0.8481], ["Sc", 0.6462, 0.0291, 0.6875], ["O", 0.6964, 0.6433, 0.8988], ["Si", 0.3556, 0.2431, 0.8947], ["O", 0.3252, 0.0816, 0.9049], ["Si", 0.3869, 0.9455, 0.8447], ["O", 0.6292, 0.4077, 0.8348], ["O", 0.2553, 0.007, 0.7562], ["O", 0.3351, 0.1522, 0.9629], ["O", 0.3374, 0.5822, 0.8913], ["O", 0.8098, 0.1417, 0.9607], ["Sc", 0.2774, 0.4631, 0.9364], ["O", 0.3325, 0.1935, 0.6588], ["O", 0.5207, 0.5396, 0.6583], ["O", 0.8026, 0.4802, 0.7855], ["O", 0.6808, 0.3665, 0.6599], ["O", 0.8092, 0.8669, 0.8694], ["Si", 0.4758, 0.334, 0.7291], ["O", 0.6596, 0.3325, 0.9614], ["Si", 0.0738, 0.7083, 0.8455], ["Si", 0.71, 0.3628, 0.81], ["O", 0.4666, 0.119, 0.8499], ["O", 0.689, 0.0481, 0.8008], ["O", 0.4911, 0.7726, 0.7061], ["O", 0.1416, 0.3198, 0.7591], ["O", 0.8634, 0.2255, 0.7598], ["Si", 0.2761, 0.2706, 0.6829], ["O", 0.3216, 0.6399, 0.961], ["O", 0.1513, 0.8404, 0.9614], ["O", 0.3954, 0.3934, 0.7054], ["O", 0.6177, 0.9172, 0.9156], ["O", 0.1837, 0.6355, 0.7065], ["Si", 0.3768, 0.0198, 0.7335], ["O", 0.2095, 0.1994, 0.8105], ["O", 0.4051, 0.9361, 0.8074], ["O", 0.8363, 0.1587, 0.6575], ["Sc", 0.8837, 0.3387, 0.9305], ["Si", 0.8869, 0.0389, 0.8777], ["Si", 0.8123, 0.1584, 0.826], ["O", 0.0104, 0.8546, 0.7073], ["Sc", 0.9967, 0.6766, 0.9375], ["O", 0.9678, 0.1901, 0.8147], ["Si", 0.7244, 0.3739, 0.6961], ["Sc", 0.4144, 0.2451, 0.8238], ["O", 0.8906, 0.0591, 0.9143], ["Si", 0.971, 0.5995, 0.7781], ["Sc", 0.9779, 0.1622, 0.6889]]}, "structure_after_r2scan": {"lattice_angstrom": [[9.228, 5.328, 0.0], [-9.228, 5.328, 0.0], [0.0, 0.0, 44.12]], "sites_fractional": [["Si", 0.0067, 0.4998, 0.6212], ["Si", 0.1653, 0.8352, 0.62], ["Si", 0.0002, 0.0003, 0.6188], ["Si", 0.1715, 0.3339, 0.6219], ["Si", 0.3357, 0.676, 0.6218], ["Si", 0.3364, 0.1717, 0.6217], ["Si", 0.5057, 0.509, 0.6226], ["Si", 0.6682, 0.8363, 0.6213], ["Si", 0.5023, 0.0033, 0.6208], ["Si", 0.6704, 0.3388, 0.6233], ["Si", 0.8347, 0.671, 0.6204], ["Si", 0.8341, 0.1665, 0.6205], ["C", 0.1677, 0.6695, 0.6069], ["C", 0.3337, 0.0031, 0.6077], ["C", 0.1686, 0.1681, 0.6068], ["C", 0.3347, 0.5046, 0.6088], ["C", 0.5024, 0.8363, 0.6065], ["C", 0.5036, 0.3385, 0.6083], ["C", 0.6698, 0.6706, 0.6066], ["C", 0.8345, 0.0012, 0.6062], ["C", 0.6696, 0.1724, 0.6074], ["C", 0.8383, 0.5034, 0.6086], ["C", 0.0004, 0.835, 0.6053], ["C", 0.0038, 0.3327, 0.6073], ["Si", 0.1668, 0.6671, 0.5641], ["Si", 0.3333, 0.0007, 0.5644], ["Si", 0.167, 0.167, 0.564], ["Si", 0.3334, 0.5008, 0.5649], ["Si", 0.5004, 0.8335, 0.5641], ["Si", 0.5009, 0.3342, 0.5649], ["Si", 0.667, 0.6673, 0.5641], ["Si", 0.833, 0.9997, 0.5638], ["Si", 0.6671, 0.168, 0.5645], ["Si", 0.834, 0.5003, 0.5647], ["Si", 0.9997, 0.8333, 0.5632], ["Si", 0.0009, 0.3329, 0.5643], ["C", 0.1667, 0.5, 0.5499], ["C", 0.3333, 0.8333, 0.5499], ["C", 0.1667, 1.0, 0.5499], ["C", 0.3333, 0.3333, 0.5499], ["C", 0.5, 0.6667, 0.5499], ["C", 0.5, 0.1667, 0.5499], ["C", 0.6667, 0.5, 0.5499], ["C", 0.8333, 0.8333, 0.5499], ["C", 0.6667, 1.0, 0.5499], ["C", 0.8333, 0.3333, 0.5499], ["C", 0.0, 0.6667, 0.5499], ["C", 0.0, 0.1667, 0.5499], ["Si", 0.1667, 0.5, 0.507], ["Si", 0.3333, 0.8333, 0.507], ["Si", 0.1667, 1.0, 0.507], ["Si", 0.3333, 0.3333, 0.507], ["Si", 0.5, 0.6667, 0.507], ["Si", 0.5, 0.1667, 0.507], ["Si", 0.6667, 0.5, 0.507], ["Si", 0.8333, 0.8333, 0.507], ["Si", 0.6667, 1.0, 0.507], ["Si", 0.8333, 0.3333, 0.507], ["Si", 0.0, 0.6667, 0.507], ["Si", 0.0, 0.1667, 0.507], ["C", 0.1667, 0.6667, 0.4927], ["C", 0.3333, 0.0, 0.4927], ["C", 0.1667, 0.1667, 0.4927], ["C", 0.3333, 0.5, 0.4927], ["C", 0.5, 0.8333, 0.4927], ["C", 0.5, 0.3333, 0.4927], ["C", 0.6667, 0.6667, 0.4927], ["C", 0.8333, 0.0, 0.4927], ["C", 0.6667, 0.1667, 0.4927], ["C", 0.8333, 0.5, 0.4927], ["C", 0.0, 0.8333, 0.4927], ["C", 0.0, 0.3333, 0.4927], ["Si", 0.1667, 0.6667, 0.4499], ["Si", 0.3333, 0.0, 0.4499], ["Si", 0.1667, 0.1667, 0.4499], ["Si", 0.3333, 0.5, 0.4499], ["Si", 0.5, 0.8333, 0.4499], ["Si", 0.5, 0.3333, 0.4499], ["Si", 0.6667, 0.6667, 0.4499], ["Si", 0.8333, 0.0, 0.4499], ["Si", 0.6667, 0.1667, 0.4499], ["Si", 0.8333, 0.5, 0.4499], ["Si", 0.0, 0.8333, 0.4499], ["Si", 0.0, 0.3333, 0.4499], ["C", 1.0, 0.5, 0.4358], ["C", 0.1667, 0.8333, 0.4358], ["C", 0.0, 0.0, 0.4358], ["C", 0.1667, 0.3333, 0.4358], ["C", 0.3333, 0.6667, 0.4358], ["C", 0.3333, 0.1667, 0.4358], ["C", 0.5, 0.5, 0.4358], ["C", 0.6667, 0.8333, 0.4358], ["C", 0.5, 1.0, 0.4358], ["C", 0.6667, 0.3333, 0.4358], ["C", 0.8333, 0.6667, 0.4358], ["C", 0.8333, 0.1667, 0.4358], ["Si", 1.0, 0.5, 0.3929], ["Si", 0.1667, 0.8333, 0.3929], ["Si", 0.0, 0.0, 0.3929], ["Si", 0.1667, 0.3333, 0.3929], ["Si", 0.3333, 0.6667, 0.3929], ["Si", 0.3333, 0.1667, 0.3929], ["Si", 0.5, 0.5, 0.3929], ["Si", 0.6667, 0.8333, 0.3929], ["Si", 0.5, 1.0, 0.3929], ["Si", 0.6667, 0.3333, 0.3929], ["Si", 0.8333, 0.6667, 0.3929], ["Si", 0.8333, 0.1667, 0.3929], ["C", 0.1667, 0.6667, 0.3786], ["C", 0.3333, 0.0, 0.3786], ["C", 0.1667, 0.1667, 0.3786], ["C", 0.3333, 0.5, 0.3786], ["C", 0.5, 0.8333, 0.3786], ["C", 0.5, 0.3333, 0.3786], ["C", 0.6667, 0.6667, 0.3786], ["C", 0.8333, 0.0, 0.3786], ["C", 0.6667, 0.1667, 0.3786], ["C", 0.8333, 0.5, 0.3786], ["C", 0.0, 0.8333, 0.3786], ["C", 0.0, 0.3333, 0.3786], ["H", 0.1667, 0.6667, 0.3543], ["H", 0.3333, 0.0, 0.3543], ["H", 0.1667, 0.1667, 0.3543], ["H", 0.3333, 0.5, 0.3543], ["H", 0.5, 0.8333, 0.3543], ["H", 0.5, 0.3333, 0.3543], ["H", 0.6667, 0.6667, 0.3543], ["H", 0.8333, 0.0, 0.3543], ["H", 0.6667, 0.1667, 0.3543], ["H", 0.8333, 0.5, 0.3543], ["H", 0.0, 0.8333, 0.3543], ["H", 0.0, 0.3333, 0.3543], ["Si", 0.9976, 0.497, 0.0003], ["Si", 0.1655, 0.8343, 0.9996], ["Si", 0.9999, 0.999, 0.0007], ["Si", 0.16, 0.3274, 0.001], ["Si", 0.3295, 0.6595, 0.9972], ["Si", 0.3327, 0.1628, 0.0001], ["Si", 0.4925, 0.4957, 0.9997], ["Si", 0.6692, 0.8332, 0.9999], ["Si", 0.4965, 0.996, 0.9995], ["Si", 0.6641, 0.3301, 0.0001], ["Si", 0.8321, 0.6641, 0.0012], ["Si", 0.8267, 0.1589, 1.0], ["C", 0.1658, 0.6656, 0.0129], ["C", 0.3318, 0.9968, 0.0146], ["C", 0.1669, 0.1645, 0.0147], ["C", 0.3288, 0.496, 0.0143], ["C", 0.4983, 0.8288, 0.0124], ["C", 0.4985, 0.3319, 0.0138], ["C", 0.6634, 0.6636, 0.0133], ["C", 0.8327, 0.9987, 0.0147], ["C", 0.664, 0.1637, 0.0139], ["C", 0.8309, 0.4967, 0.0145], ["C", 0.9978, 0.831, 0.0146], ["C", 0.9928, 0.328, 0.014], ["Si", 0.167, 0.6668, 0.0563], ["Si", 0.3328, 0.9991, 0.057], ["Si", 0.1672, 0.1664, 0.0571], ["Si", 0.3328, 0.4995, 0.0569], ["Si", 0.4992, 0.832, 0.0561], ["Si", 0.4995, 0.3331, 0.0568], ["Si", 0.6657, 0.6661, 0.0568], ["Si", 0.8333, 0.0002, 0.0572], ["Si", 0.6664, 0.1663, 0.0569], ["Si", 0.8329, 0.4992, 0.0572], ["Si", 0.9999, 0.8329, 0.0571], ["Si", 0.998, 0.332, 0.057], ["C", 0.1667, 0.5, 0.0712], ["C", 0.3333, 0.8333, 0.0712], ["C", 0.1667, 1.0, 0.0712], ["C", 0.3333, 0.3333, 0.0712], ["C", 0.5, 0.6667, 0.0712], ["C", 0.5, 0.1667, 0.0712], ["C", 0.6667, 0.5, 0.0712], ["C", 0.8333, 0.8333, 0.0712], ["C", 0.6667, 1.0, 0.0712], ["C", 0.8333, 0.3333, 0.0712], ["C", 0.0, 0.6667, 0.0712], ["C", 0.0, 0.1667, 0.0712], ["Si", 0.1667, 0.5, 0.1141], ["Si", 0.3333, 0.8333, 0.1141], ["Si", 0.1667, 1.0, 0.1141], ["Si", 0.3333, 0.3333, 0.1141], ["Si", 0.5, 0.6667, 0.1141], ["Si", 0.5, 0.1667, 0.1141], ["Si", 0.6667, 0.5, 0.1141], ["Si", 0.8333, 0.8333, 0.1141], ["Si", 0.6667, 1.0, 0.1141], ["Si", 0.8333, 0.3333, 0.1141], ["Si", 0.0, 0.6667, 0.1141], ["Si", 0.0, 0.1667, 0.1141], ["C", 0.1667, 0.6667, 0.1284], ["C", 0.3333, 0.0, 0.1284], ["C", 0.1667, 0.1667, 0.1284], ["C", 0.3333, 0.5, 0.1284], ["C", 0.5, 0.8333, 0.1284], ["C", 0.5, 0.3333, 0.1284], ["C", 0.6667, 0.6667, 0.1284], ["C", 0.8333, 0.0, 0.1284], ["C", 0.6667, 0.1667, 0.1284], ["C", 0.8333, 0.5, 0.1284], ["C", 0.0, 0.8333, 0.1284], ["C", 0.0, 0.3333, 0.1284], ["Si", 0.1667, 0.6667, 0.1712], ["Si", 0.3333, 0.0, 0.1712], ["Si", 0.1667, 0.1667, 0.1712], ["Si", 0.3333, 0.5, 0.1712], ["Si", 0.5, 0.8333, 0.1712], ["Si", 0.5, 0.3333, 0.1712], ["Si", 0.6667, 0.6667, 0.1712], ["Si", 0.8333, 0.0, 0.1712], ["Si", 0.6667, 0.1667, 0.1712], ["Si", 0.8333, 0.5, 0.1712], ["Si", 0.0, 0.8333, 0.1712], ["Si", 0.0, 0.3333, 0.1712], ["C", 1.0, 0.5, 0.1854], ["C", 0.1667, 0.8333, 0.1854], ["C", 0.0, 0.0, 0.1854], ["C", 0.1667, 0.3333, 0.1854], ["C", 0.3333, 0.6667, 0.1854], ["C", 0.3333, 0.1667, 0.1854], ["C", 0.5, 0.5, 0.1854], ["C", 0.6667, 0.8333, 0.1854], ["C", 0.5, 1.0, 0.1854], ["C", 0.6667, 0.3333, 0.1854], ["C", 0.8333, 0.6667, 0.1854], ["C", 0.8333, 0.1667, 0.1854], ["Si", 1.0, 0.5, 0.2283], ["Si", 0.1667, 0.8333, 0.2283], ["Si", 0.0, 0.0, 0.2283], ["Si", 0.1667, 0.3333, 0.2283], ["Si", 0.3333, 0.6667, 0.2283], ["Si", 0.3333, 0.1667, 0.2283], ["Si", 0.5, 0.5, 0.2283], ["Si", 0.6667, 0.8333, 0.2283], ["Si", 0.5, 1.0, 0.2283], ["Si", 0.6667, 0.3333, 0.2283], ["Si", 0.8333, 0.6667, 0.2283], ["Si", 0.8333, 0.1667, 0.2283], ["C", 0.1667, 0.6667, 0.2426], ["C", 0.3333, 0.0, 0.2426], ["C", 0.1667, 0.1667, 0.2426], ["C", 0.3333, 0.5, 0.2426], ["C", 0.5, 0.8333, 0.2426], ["C", 0.5, 0.3333, 0.2426], ["C", 0.6667, 0.6667, 0.2426], ["C", 0.8333, 0.0, 0.2426], ["C", 0.6667, 0.1667, 0.2426], ["C", 0.8333, 0.5, 0.2426], ["C", 0.0, 0.8333, 0.2426], ["C", 0.0, 0.3333, 0.2426], ["H", 0.1667, 0.6667, 0.2668], ["H", 0.3333, 0.0, 0.2668], ["H", 0.1667, 0.1667, 0.2668], ["H", 0.3333, 0.5, 0.2668], ["H", 0.5, 0.8333, 0.2668], ["H", 0.5, 0.3333, 0.2668], ["H", 0.6667, 0.6667, 0.2668], ["H", 0.8333, 0.0, 0.2668], ["H", 0.6667, 0.1667, 0.2668], ["H", 0.8333, 0.5, 0.2668], ["H", 0.0, 0.8333, 0.2668], ["H", 0.0, 0.3333, 0.2668], ["Si", 0.1645, 0.4715, 0.8756], ["Si", 0.1022, 0.203, 0.8346], ["O", 0.8892, 0.4933, 0.7025], ["O", 0.7004, 0.2283, 0.905], ["O", 0.699, 0.8515, 0.9627], ["O", 0.9609, 0.9537, 0.7578], ["O", 0.4269, 0.8418, 0.8612], ["O", 0.331, 0.7003, 0.6581], ["O", 0.0057, 0.0034, 0.9642], ["O", 0.5027, 0.9903, 0.7516], ["O", 0.8614, 0.5005, 0.9129], ["Sc", 0.6545, 0.5031, 0.9395], ["O", 0.3621, 0.2934, 0.8612], ["Si", 0.0112, 0.3302, 0.7495], ["O", 0.9891, 0.8161, 0.9087], ["O", 0.742, 0.7416, 0.7308], ["Sc", 0.1581, 0.0377, 0.9361], ["O", 0.951, 0.6955, 0.7576], ["O", 0.182, 0.8375, 0.8459], ["O", 0.4294, 0.1569, 0.7167], ["O", 0.4867, 0.4935, 0.9616], ["O", 0.0402, 0.0946, 0.8643], ["Si", 0.8562, 0.7315, 0.8852], ["O", 0.0718, 0.3935, 0.906], ["O", 0.5066, 0.0054, 0.6568], ["O", 0.5662, 0.1859, 0.794], ["O", 0.6398, 0.4176, 0.7191], ["Sc", 0.5118, 0.1446, 0.9336], ["O", 0.0155, 0.3401, 0.7106], ["O", 0.5271, 0.3368, 0.9087], ["Sc", 0.6146, 0.6854, 0.6902], ["O", 0.5023, 0.0055, 0.9629], ["O", 0.0268, 0.4844, 0.7602], ["O", 0.1025, 0.5732, 0.8627], ["O", 0.8313, 0.6527, 0.9635], ["O", 0.1781, 0.3132, 0.6604], ["O", 0.151, 0.1505, 0.7064], ["O", 0.3316, 0.8857, 0.7059], ["O", 0.9901, 0.4966, 0.9629], ["Si", 0.3364, 0.744, 0.6937], ["Sc", 0.5138, 0.7652, 0.8857], ["O", 0.8484, 0.6995, 0.6583], ["O", 0.0242, 0.621, 0.809], ["Si", 0.033, 0.4881, 0.6939], ["O", 0.1363, 0.8305, 0.6571], ["Sc", 0.7052, 0.3921, 0.8814], ["O", 0.4111, 0.3011, 0.7632], ["O", 0.9992, 0.984, 0.6573], ["O", 0.7004, 0.2063, 0.705], ["O", 0.7723, 0.0549, 0.8576], ["Sc", 0.7916, 0.9884, 0.7536], ["Si", 0.9106, 0.8009, 0.7388], ["O", 0.6721, 0.8427, 0.6584], ["Si", 0.9995, 0.8373, 0.6713], ["Si", 0.7428, 0.9835, 0.9391], ["O", 0.9048, 0.656, 0.8582], ["Sc", 0.1854, 0.1446, 0.7613], ["O", 0.245, 0.257, 0.916], ["O", 0.1417, 0.3215, 0.9648], ["O", 0.0306, 0.4854, 0.6574], ["O", 0.8076, 0.0091, 0.7106], ["Si", 0.5276, 0.0188, 0.7873], ["O", 0.8053, 0.2752, 0.8254], ["O", 0.149, 0.3641, 0.8476], ["Sc", 0.647, 0.0196, 0.686], ["O", 0.7006, 0.6045, 0.8977], ["Si", 0.3586, 0.2395, 0.8951], ["O", 0.3294, 0.0775, 0.9048], ["Si", 0.3566, 0.9181, 0.8415], ["O", 0.6385, 0.3828, 0.835], ["O", 0.2476, 0.9885, 0.7564], ["O", 0.3376, 0.1517, 0.9631], ["O", 0.3306, 0.5645, 0.8898], ["O", 0.8067, 0.1373, 0.9603], ["Sc", 0.2754, 0.4547, 0.9363], ["O", 0.3317, 0.1856, 0.6588], ["O", 0.5191, 0.534, 0.6587], ["O", 0.7825, 0.4451, 0.7823], ["O", 0.6803, 0.3576, 0.6603], ["O", 0.8012, 0.8406, 0.8713], ["Si", 0.472, 0.3176, 0.7293], ["O", 0.6617, 0.3308, 0.9621], ["Si", 0.0546, 0.6719, 0.8436], ["Si", 0.706, 0.3303, 0.8086], ["O", 0.4249, 0.0874, 0.8461], ["O", 0.6739, 0.0106, 0.7991], ["O", 0.4909, 0.7677, 0.7058], ["O", 0.1378, 0.3023, 0.7593], ["O", 0.8578, 0.1936, 0.759], ["Si", 0.2742, 0.2606, 0.6829], ["O", 0.3206, 0.6347, 0.9607], ["O", 0.1562, 0.8424, 0.9621], ["O", 0.3932, 0.3794, 0.7059], ["O", 0.6074, 0.9142, 0.9157], ["O", 0.1853, 0.6124, 0.7068], ["Si", 0.3668, 0.0003, 0.7331], ["O", 0.2047, 0.1774, 0.8113], ["O", 0.3917, 0.8992, 0.8058], ["O", 0.8357, 0.1532, 0.6574], ["Sc", 0.8858, 0.3353, 0.9299], ["Si", 0.8769, 0.0147, 0.8776], ["Si", 0.8008, 0.1216, 0.8235], ["O", 0.0024, 0.8391, 0.7071], ["Sc", 0.0028, 0.6732, 0.9392], ["O", 0.955, 0.1446, 0.8135], ["Si", 0.7225, 0.3603, 0.6962], ["Sc", 0.4128, 0.2372, 0.8234], ["O", 0.8783, 0.0439, 0.9138], ["Si", 0.9509, 0.5661, 0.776], ["Sc", 0.976, 0.1453, 0.6875]]}, "definitions": "The barrier for holes is the channel's valence edge less the insulator's, and that for electrons is the insulator's conduction edge less the channel's. By our own rule, the glass's valence edge passes over one filled level for every 20 anions, which in oxides usually puts it 0.2 to 0.7 eV under the highest, and with nitrogen can put it further. Its conduction edge passes over up to as many empty levels that are spread over fewer than ten atoms.", "notes_on_the_results": {"known_limit": "Against 12 measured cases on GaN and SiC, ten of this method's conduction edges were within about 0.8 eV, as often high as low. MgO's was about 3 eV too low, and that of an oxide of Al and Ti 1.5 eV too high. So a change in the barrier for electrons between insulators was no better than predicting none. "}, "run_times": ["r²SCAN and HSE06 on the channel's crystal (8 atoms): 8 s on 16 vCPUs (Intel Xeon).", "melt, quench and vibrations of the glass with PET-MAD, 6 runs (112 atoms): 978 to 3,005 s each on 4 vCPUs (AMD EPYC, Intel Xeon).", "r²SCAN relaxation of the glass in the DFT code, 6 runs (112 atoms): 117 to 459 s each on 16 vCPUs (AMD EPYC).", "levels of the glass in the DFT code, once with HSE06 and twice with dielectric-dependent PBE0, 6 runs (112 atoms): 226 to 379 s each on 16 vCPUs (AMD EPYC, Intel Xeon).", "melt and quench of the insulator on the channel with PET-MAD, 10 runs (278 atoms): 694 to 3,382 s each on 16 vCPUs (AMD EPYC, Intel Xeon).", "r²SCAN relaxation of the stack in the DFT code, 10 runs (374 atoms): 132 to 309 s each on 16 vCPUs (AMD EPYC, Intel Xeon)."]}